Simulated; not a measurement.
{"formula": "PdP2O6", "space_group": "Pmna", "property": "dielectric response", "method": {"name": "r²SCAN perturbation theory, at 0 K", "program": "dft", "known_error": "In our tests against measurements, in r²SCAN, electronic permittivities under 5, in transition metals' compounds, were typically 10% off (4 crystals), and static ones under 20 were 4% off (85, mostly measured at room temperature)."}, "notes": ["The indices and the reflectance, at normal incidence, hold well below the gap and above the vibrations, and the polarisability is by Clausius and Mossotti's relation. A single permittivity is a mean over directions, and the single index and the reflectance follow from the mean electronic permittivity. The principal indices are listed lowest first, and the birefringence is their spread.", "Tensors have x along a and y in the plane of a and b, and a Born tensor is that of the atom at its site's listed position, with a row for each direction of the field. An element's sites are numbered in the structure's order.", "The listed frequencies are harmonic, at Γ and transverse, with each degenerate set given once. Stability away from Γ wasn't calculated.", "The remaining notes are on the crystal's structure and ground state.", "In our tests on compounds of Rh, Ir, Pd, Pt or Au with oxygen or a halogen, the gap in r²SCAN was typically 30 to 50% narrower than HSE06's, which may itself be too wide."], "structure": {"cell": {"a": 12.493, "b": 4.583, "c": 4.271}, "sites": [["Pd", "2a", 0, 0, 0], ["P", "4f", 0.1722, 0.5, 0], ["O", "4g", 0.25, 0.3523, 0.25], ["O", "8i", 0.1135, 0.2642, 0.8287]], "relaxed_in": "r²SCAN", "starting_structure": "a measured one from the Crystallography Open Database"}, "values": {"static_permittivity": 4.77, "electronic_permittivity": 3.03, "ionic_permittivity": 1.74, "refractive_index": 1.74, "principal_refractive_indices": [1.594, 1.783, 1.834], "birefringence": 0.24, "reflectance_below_the_gap": 0.073, "electronic_polarisability_Å3_per_formula_unit": 11.8, "static_permittivity_tensor": [[5.63, 0, 0], [0, 4.57, 0], [0, 0, 4.1]], "electronic_permittivity_tensor": [[3.36, 0, 0], [0, 3.18, 0], [0, 0, 2.54]], "born_charges_e": [{"site": "Pd", "mean": 1.83, "tensor": [[2.54, 0, 0], [0, 2.29, -0.76], [0, -0.56, 0.65]]}, {"site": "P", "mean": 4.0, "tensor": [[4.62, 0, 0], [0, 3.83, 1.46], [0, -0.73, 3.53]]}, {"site": "O1", "mean": -1.92, "tensor": [[-2.4, 0, -1.19], [0, -1.19, 0], [-1.22, 0, -2.18]]}, {"site": "O2", "mean": -1.49, "tensor": [[-1.74, -1.06, -0.22], [-0.89, -1.89, -0.45], [0.14, 0.09, -0.84]]}], "infrared_active_frequencies_cm-1": [75, 107, 141, 236, 239, 272, 277, 303, 364, 389, 432, 481, 560, 590, 659, 812, 914, 1020, 1038, 1171, 1181], "permittivity_that_each_adds": [0.01, 0.02, 0.0, 0.0, 0.06, 0.07, 0.04, 0.02, 0.01, 0.1, 0.13, 0.32, 0.0, 0.18, 0.0, 0.04, 0.17, 0.35, 0.01, 0.01, 0.2], "other_optical_frequencies_cm-1": [44, 63, 79, 153, 194, 239, 255, 339, 339, 341, 367, 407, 419, 447, 490, 532, 553, 554, 556, 633, 671, 672, 811, 914, 1040, 1145, 1149, 1184, 1190, 1200], "highest_polar_longitudinal_frequency_cm-1": 1293}, "ground_state": {"method": "r²SCAN", "program": "dft", "energy_above_hull_meV_per_atom": 0, "magnetic_order": "none"}, "notes_on_the_results": {"notes": ["Of the 1.74 that the ions add to the mean permittivity, 0.35 comes from the vibration at 1020 cm⁻¹ (kinetic energy 69% O and 31% P), 0.32 from that at 481 cm⁻¹ (80% O and 17% P) and 0.20 from that at 1181 cm⁻¹ (56% O and 44% P). The lowest vibration that adds 0.1 or more is at 389 cm⁻¹ (67% O, 20% P and 13% Pd), and adds 0.10. The polar vibrations' mean frequency, weighted by what each adds and taken over inverse squares, is 503 cm⁻¹. That leaves out those under 239 cm⁻¹, which together add only 0.03.", "The lowest optical vibration's kinetic energy is 61% O and 39% P, and the highest one's 57% O and 43% P.", "The structure's symmetry forbids piezoelectricity."]}, "run_times": {"this_property": ["r²SCAN DFPT Γ-point phonons, permittivity and Born charges with their ground state (18 atoms, 72 k-points, 72-point k-mesh for the density and further k-points of its own for the field's response): 45 s on 16 vCPUs (AMD EPYC)."]}}